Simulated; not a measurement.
{"material": "amorphous Si₀.₆Ti₀.₄O₁.₂₂N₀.₅₂ on GaN", "family": "amorphous insulators on GaN and silicon carbide", "design": {"channel": "GaN", "host": "Si", "guest": "Ti", "share": 0.4, "nitrogen": 0.3}, "what": "one periodic stack of amorphous Si₀.₆Ti₀.₄O₁.₂₂N₀.₅₂ and GaN(0001), with two interfaces", "formula": "Ga120Ti18H18N146O60Si27", "method": "Quenched from the melt with the learned potential PET-MAD, and partly relaxed in r²SCAN with the channel's inner planes held. The barriers use this stack's line-up, HSE06 edges for the channel, and dielectric-dependent PBE0 edges for the vibrating glass. The channel is two mirrored halves, whose backs are capped with hydrogen and face each other across a gap.", "check_against_measurements": {"summary": "Barriers for holes were compared with 18 photoemission values from three groups, mostly of simple oxides on GaN. A change of insulator within one group's values was 0.63 eV off, against 1.03 eV for predicting no change, but among the metal oxides alone it was hardly better than predicting no change. Barriers for electrons failed the same check (1.6 eV off, no better than no change), and oxynitrides, the interface's own dipole and the other properties are unchecked.", "properties": {"barrier for holes": {"bar": "missed, with an error in a change of 0.63 eV, where 0.5 was allowed and predicting no change gives 1.03", "least_change_taken_as_resolved": "0.65 eV"}}, "failed": {"barrier for electrons": "an error in a change of 1.63 eV, against a bar of 0.50 and 1.60 for predicting no change"}}, "known_limit": "Against 12 measured cases on GaN and SiC, ten of this method's conduction edges were within about 0.8 eV, as often high as low. MgO's was about 3 eV too low, and that of an oxide of Al and Ti 1.5 eV too high. So a change in the barrier for electrons between insulators was no better than predicting none.", "caveats": ["By our own rule, a cell is partly crystallised if its cations' strongest Bragg peak is over half a perfect crystal's. Glassy ones have 0.15 to 0.4 of it, and some lie between.", "The hybrid's gaps of these glasses can miss those of real films by about 2 eV either way. Silica's is 9.9 eV against a measured 8.9 (Afanas'ev and Stesmans, 2000), and MgO's barriers on GaN are 2.3 eV for holes and 0.1 for electrons, against a measured 1.2 and 2.8 (Supardan and colleagues, 2019)."], "against_photoemission": "This very pair wasn't compared. In the check's SiO₂ on GaN, the barrier for holes is within 0.1 eV of the median of 2 series of measurements (whose values span 1.2 eV). Nitrogen moves the valence edge, and this design may miss by another amount.", "quench_ps": 13.8, "partly_crystallised": false, "strongest_bragg_peak_of_the_cations": 0.308, "barriers_ev": {"electrons": 1.095, "holes": 0.411}, "r2scan_gap_at_one_k_point_ev": 1.818, "largest_force_left_ev_angstrom": 0.141, "structure_from_learned_potential": {"lattice_angstrom": [[9.567, 5.524, 0.0], [-9.567, 5.524, 0.0], [0.0, 0.0, 48.438]], "sites_fractional": [["Ga", 0.0076, 0.5208, 0.5787], ["Ga", 0.1738, 0.8422, 0.5791], ["Ga", 0.0013, 0.0015, 0.5815], ["Ga", 0.1682, 0.3343, 0.5783], ["Ga", 0.3368, 0.6689, 0.5767], ["Ga", 0.3351, 0.1711, 0.5818], ["Ga", 0.4968, 0.5027, 0.5793], ["Ga", 0.6753, 0.8336, 0.5814], ["Ga", 0.5113, 0.0041, 0.578], ["Ga", 0.6696, 0.3444, 0.5809], ["Ga", 0.8301, 0.6564, 0.5787], ["Ga", 0.8393, 0.178, 0.5764], ["N", 0.1765, 0.6782, 0.5646], ["N", 0.3433, 0.0092, 0.567], ["N", 0.1671, 0.165, 0.5665], ["N", 0.3309, 0.5, 0.5646], ["N", 0.5082, 0.8333, 0.5658], ["N", 0.4999, 0.3364, 0.5672], ["N", 0.6674, 0.6671, 0.5657], ["N", 0.8362, 0.0056, 0.5674], ["N", 0.6723, 0.1765, 0.5652], ["N", 0.8359, 0.4966, 0.5639], ["N", 0.9974, 0.8326, 0.5673], ["N", 0.0067, 0.3466, 0.5662], ["Ga", 0.1676, 0.668, 0.5249], ["Ga", 0.3348, 0.0019, 0.5262], ["Ga", 0.1669, 0.1658, 0.5261], ["Ga", 0.3333, 0.4998, 0.525], ["Ga", 0.5018, 0.8333, 0.5256], ["Ga", 0.5001, 0.3334, 0.5265], ["Ga", 0.6665, 0.6667, 0.5258], ["Ga", 0.8334, 0.9997, 0.5262], ["Ga", 0.6673, 0.1688, 0.5254], ["Ga", 0.833, 0.4987, 0.5248], ["Ga", 0.999, 0.8329, 0.5264], ["Ga", 0.0015, 0.3362, 0.5256], ["N", 0.0, 0.5, 0.5124], ["N", 0.1667, 0.8333, 0.5124], ["N", 0.0, 0.0, 0.5124], ["N", 0.1667, 0.3333, 0.5124], ["N", 0.3333, 0.6667, 0.5124], ["N", 0.3333, 0.1667, 0.5124], ["N", 0.5, 0.5, 0.5124], ["N", 0.6667, 0.8333, 0.5124], ["N", 0.5, 0.0, 0.5124], ["N", 0.6667, 0.3333, 0.5124], ["N", 0.8333, 0.6667, 0.5124], ["N", 0.8333, 0.1667, 0.5124], ["Ga", 0.0, 0.5, 0.472], ["Ga", 0.1667, 0.8333, 0.472], ["Ga", 0.0, 0.0, 0.472], ["Ga", 0.1667, 0.3333, 0.472], ["Ga", 0.3333, 0.6667, 0.472], ["Ga", 0.3333, 0.1667, 0.472], ["Ga", 0.5, 0.5, 0.472], ["Ga", 0.6667, 0.8333, 0.472], ["Ga", 0.5, 0.0, 0.472], ["Ga", 0.6667, 0.3333, 0.472], ["Ga", 0.8333, 0.6667, 0.472], ["Ga", 0.8333, 0.1667, 0.472], ["N", 0.1667, 0.6667, 0.4588], ["N", 0.3333, 1.0, 0.4588], ["N", 0.1667, 0.1667, 0.4588], ["N", 0.3333, 0.5, 0.4588], ["N", 0.5, 0.8333, 0.4588], ["N", 0.5, 0.3333, 0.4588], ["N", 0.6667, 0.6667, 0.4588], ["N", 0.8333, 1.0, 0.4588], ["N", 0.6667, 0.1667, 0.4588], ["N", 0.8333, 0.5, 0.4588], ["N", 0.0, 0.8333, 0.4588], ["N", 1.0, 0.3333, 0.4588], ["Ga", 0.1667, 0.6667, 0.4184], ["Ga", 0.3333, 1.0, 0.4184], ["Ga", 0.1667, 0.1667, 0.4184], ["Ga", 0.3333, 0.5, 0.4184], ["Ga", 0.5, 0.8333, 0.4184], ["Ga", 0.5, 0.3333, 0.4184], ["Ga", 0.6667, 0.6667, 0.4184], ["Ga", 0.8333, 1.0, 0.4184], ["Ga", 0.6667, 0.1667, 0.4184], ["Ga", 0.8333, 0.5, 0.4184], ["Ga", 0.0, 0.8333, 0.4184], ["Ga", 1.0, 0.3333, 0.4184], ["N", 0.0, 0.5, 0.4052], ["N", 0.1667, 0.8333, 0.4052], ["N", 0.0, 0.0, 0.4052], ["N", 0.1667, 0.3333, 0.4052], ["N", 0.3333, 0.6667, 0.4052], ["N", 0.3333, 0.1667, 0.4052], ["N", 0.5, 0.5, 0.4052], ["N", 0.6667, 0.8333, 0.4052], ["N", 0.5, 0.0, 0.4052], ["N", 0.6667, 0.3333, 0.4052], ["N", 0.8333, 0.6667, 0.4052], ["N", 0.8333, 0.1667, 0.4052], ["Ga", 0.0, 0.5, 0.3648], ["Ga", 0.1667, 0.8333, 0.3648], ["Ga", 0.0, 0.0, 0.3648], ["Ga", 0.1667, 0.3333, 0.3648], ["Ga", 0.3333, 0.6667, 0.3648], ["Ga", 0.3333, 0.1667, 0.3648], ["Ga", 0.5, 0.5, 0.3648], ["Ga", 0.6667, 0.8333, 0.3648], ["Ga", 0.5, 0.0, 0.3648], ["Ga", 0.6667, 0.3333, 0.3648], ["Ga", 0.8333, 0.6667, 0.3648], ["Ga", 0.8333, 0.1667, 0.3648], ["N", 0.1667, 0.6667, 0.3516], ["N", 0.3333, 1.0, 0.3516], ["N", 0.1667, 0.1667, 0.3516], ["N", 0.3333, 0.5, 0.3516], ["N", 0.5, 0.8333, 0.3516], ["N", 0.5, 0.3333, 0.3516], ["N", 0.6667, 0.6667, 0.3516], ["N", 0.8333, 1.0, 0.3516], ["N", 0.6667, 0.1667, 0.3516], ["N", 0.8333, 0.5, 0.3516], ["N", 0.0, 0.8333, 0.3516], ["N", 1.0, 0.3333, 0.3516], ["H", 0.3333, 1.0, 0.3305], ["H", 0.1667, 0.1667, 0.3305], ["H", 0.3333, 0.5, 0.3305], ["H", 0.5, 0.8333, 0.3305], ["H", 0.6667, 0.6667, 0.3305], ["H", 0.6667, 0.1667, 0.3305], ["H", 0.8333, 0.5, 0.3305], ["H", 0.0, 0.8333, 0.3305], ["H", 1.0, 0.3333, 0.3305], ["Ga", 0.9942, 0.5013, 0.9964], ["Ga", 0.1637, 0.8321, 0.0009], ["Ga", 0.9946, 0.0003, 0.0014], ["Ga", 0.1607, 0.3364, 0.0015], ["Ga", 0.3483, 0.6688, 0.9957], ["Ga", 0.3235, 0.1704, 0.9975], ["Ga", 0.5026, 0.495, 0.0007], ["Ga", 0.6723, 0.8346, 0.0013], ["Ga", 0.5023, 0.0061, 0.0066], ["Ga", 0.657, 0.3317, 0.9986], ["Ga", 0.8187, 0.6669, 0.0025], ["Ga", 0.8252, 0.1599, 0.0008], ["N", 0.1723, 0.6647, 0.0096], ["N", 0.3312, 0.0037, 0.0123], ["N", 0.1611, 0.1678, 0.0142], ["N", 0.3355, 0.5005, 0.0119], ["N", 0.5028, 0.8369, 0.0126], ["N", 0.4911, 0.324, 0.0139], ["N", 0.6567, 0.6641, 0.0159], ["N", 0.8327, 0.0018, 0.0158], ["N", 0.6665, 0.1716, 0.0154], ["N", 0.8275, 0.5008, 0.0116], ["N", 0.9936, 0.8304, 0.0131], ["N", 0.9904, 0.3347, 0.0124], ["Ga", 0.1677, 0.6652, 0.0521], ["Ga", 0.3321, 0.0018, 0.0538], ["Ga", 0.1666, 0.167, 0.0538], ["Ga", 0.3344, 0.5004, 0.053], ["Ga", 0.5003, 0.832, 0.0539], ["Ga", 0.4989, 0.3315, 0.0535], ["Ga", 0.6655, 0.6661, 0.055], ["Ga", 0.8337, 0.0007, 0.0547], ["Ga", 0.6684, 0.1688, 0.0549], ["Ga", 0.8325, 0.4992, 0.0528], ["Ga", 0.9987, 0.8333, 0.0539], ["Ga", 0.9981, 0.3335, 0.0531], ["N", 0.0, 0.5, 0.0668], ["N", 0.1667, 0.8333, 0.0668], ["N", 0.0, 0.0, 0.0668], ["N", 0.1667, 0.3333, 0.0668], ["N", 0.3333, 0.6667, 0.0668], ["N", 0.3333, 0.1667, 0.0668], ["N", 0.5, 0.5, 0.0668], ["N", 0.6667, 0.8333, 0.0668], ["N", 0.5, 0.0, 0.0668], ["N", 0.6667, 0.3333, 0.0668], ["N", 0.8333, 0.6667, 0.0668], ["N", 0.8333, 0.1667, 0.0668], ["Ga", 0.0, 0.5, 0.1072], ["Ga", 0.1667, 0.8333, 0.1072], ["Ga", 0.0, 0.0, 0.1072], ["Ga", 0.1667, 0.3333, 0.1072], ["Ga", 0.3333, 0.6667, 0.1072], ["Ga", 0.3333, 0.1667, 0.1072], ["Ga", 0.5, 0.5, 0.1072], ["Ga", 0.6667, 0.8333, 0.1072], ["Ga", 0.5, 0.0, 0.1072], ["Ga", 0.6667, 0.3333, 0.1072], ["Ga", 0.8333, 0.6667, 0.1072], ["Ga", 0.8333, 0.1667, 0.1072], ["N", 0.1667, 0.6667, 0.1205], ["N", 0.3333, 1.0, 0.1205], ["N", 0.1667, 0.1667, 0.1205], ["N", 0.3333, 0.5, 0.1205], ["N", 0.5, 0.8333, 0.1205], ["N", 0.5, 0.3333, 0.1205], ["N", 0.6667, 0.6667, 0.1205], ["N", 0.8333, 1.0, 0.1205], ["N", 0.6667, 0.1667, 0.1205], ["N", 0.8333, 0.5, 0.1205], ["N", 0.0, 0.8333, 0.1205], ["N", 1.0, 0.3333, 0.1205], ["Ga", 0.1667, 0.6667, 0.1609], ["Ga", 0.3333, 1.0, 0.1609], ["Ga", 0.1667, 0.1667, 0.1609], ["Ga", 0.3333, 0.5, 0.1609], ["Ga", 0.5, 0.8333, 0.1609], ["Ga", 0.5, 0.3333, 0.1609], ["Ga", 0.6667, 0.6667, 0.1609], ["Ga", 0.8333, 1.0, 0.1609], ["Ga", 0.6667, 0.1667, 0.1609], ["Ga", 0.8333, 0.5, 0.1609], ["Ga", 0.0, 0.8333, 0.1609], ["Ga", 1.0, 0.3333, 0.1609], ["N", 0.0, 0.5, 0.1741], ["N", 0.1667, 0.8333, 0.1741], ["N", 0.0, 0.0, 0.1741], ["N", 0.1667, 0.3333, 0.1741], ["N", 0.3333, 0.6667, 0.1741], ["N", 0.3333, 0.1667, 0.1741], ["N", 0.5, 0.5, 0.1741], ["N", 0.6667, 0.8333, 0.1741], ["N", 0.5, 0.0, 0.1741], ["N", 0.6667, 0.3333, 0.1741], ["N", 0.8333, 0.6667, 0.1741], ["N", 0.8333, 0.1667, 0.1741], ["Ga", 0.0, 0.5, 0.2145], ["Ga", 0.1667, 0.8333, 0.2145], ["Ga", 0.0, 0.0, 0.2145], ["Ga", 0.1667, 0.3333, 0.2145], ["Ga", 0.3333, 0.6667, 0.2145], ["Ga", 0.3333, 0.1667, 0.2145], ["Ga", 0.5, 0.5, 0.2145], ["Ga", 0.6667, 0.8333, 0.2145], ["Ga", 0.5, 0.0, 0.2145], ["Ga", 0.6667, 0.3333, 0.2145], ["Ga", 0.8333, 0.6667, 0.2145], ["Ga", 0.8333, 0.1667, 0.2145], ["N", 0.1667, 0.6667, 0.2277], ["N", 0.3333, 1.0, 0.2277], ["N", 0.1667, 0.1667, 0.2277], ["N", 0.3333, 0.5, 0.2277], ["N", 0.5, 0.8333, 0.2277], ["N", 0.5, 0.3333, 0.2277], ["N", 0.6667, 0.6667, 0.2277], ["N", 0.8333, 1.0, 0.2277], ["N", 0.6667, 0.1667, 0.2277], ["N", 0.8333, 0.5, 0.2277], ["N", 0.0, 0.8333, 0.2277], ["N", 1.0, 0.3333, 0.2277], ["H", 0.3333, 1.0, 0.2487], ["H", 0.1667, 0.1667, 0.2487], ["H", 0.3333, 0.5, 0.2487], ["H", 0.5, 0.8333, 0.2487], ["H", 0.6667, 0.6667, 0.2487], ["H", 0.6667, 0.1667, 0.2487], ["H", 0.8333, 0.5, 0.2487], ["H", 0.0, 0.8333, 0.2487], ["H", 1.0, 0.3333, 0.2487], ["N", 0.2345, 0.9934, 0.7512], ["O", 0.9898, 0.9942, 0.8604], ["O", 0.016, 0.3555, 0.8835], ["Ti", 0.6005, 0.185, 0.6933], ["Ti", 0.1612, 0.8733, 0.9297], ["Si", 0.5804, 0.0625, 0.8895], ["Si", 0.8895, 0.2265, 0.9005], ["O", 0.9437, 0.1277, 0.9161], ["N", 0.5448, 0.845, 0.7137], ["O", 0.4929, 0.6762, 0.6578], ["Ti", 0.0018, 0.964, 0.6974], ["Si", 0.1171, 0.0337, 0.8382], ["N", 0.2272, 0.7653, 0.7232], ["Si", 0.0518, 0.4262, 0.7707], ["N", 0.4556, 0.5039, 0.6174], ["O", 0.3291, 0.2501, 0.7222], ["O", 0.7206, 0.2888, 0.835], ["Si", 0.6774, 0.1661, 0.6272], ["Si", 0.1779, 0.5942, 0.7186], ["N", 0.3116, 0.6135, 0.6986], ["N", 0.9847, 0.1977, 0.6621], ["O", 0.0484, 0.7286, 0.7633], ["N", 0.9915, 0.0133, 0.6211], ["N", 0.8288, 0.2983, 0.9246], ["N", 0.0435, 0.0727, 0.7331], ["Ti", 0.7299, 0.2456, 0.7472], ["O", 0.9625, 0.5104, 0.8493], ["O", 0.9684, 0.5237, 0.9596], ["O", 0.631, 0.2505, 0.9639], ["N", 0.1467, 0.3223, 0.6176], ["O", 0.3185, 0.1982, 0.6209], ["O", 0.4107, 0.6871, 0.9069], ["Si", 0.0239, 0.5472, 0.6682], ["N", 0.6382, 0.5427, 0.6565], ["Si", 0.0053, 0.3076, 0.636], ["Si", 0.791, 0.5743, 0.6422], ["N", 0.2351, 0.0502, 0.8626], ["O", 0.654, 0.8595, 0.9255], ["O", 0.9236, 0.2207, 0.8299], ["Ti", 0.2827, 0.4905, 0.6395], ["N", 0.7496, 0.125, 0.8767], ["N", 0.5108, 0.277, 0.6755], ["Si", 0.7699, 0.1662, 0.8424], ["Si", 0.6108, 0.4844, 0.9375], ["O", 0.1144, 0.7147, 0.6614], ["Si", 0.0683, 0.754, 0.632], ["N", 0.2873, 0.2035, 0.9606], ["O", 0.4471, 0.0324, 0.705], ["O", 0.0177, 0.8921, 0.9131], ["Si", 0.5169, 0.707, 0.9319], ["Ti", 0.8076, 0.9681, 0.9465], ["Si", 0.8864, 0.4734, 0.9306], ["O", 0.6161, 0.057, 0.7571], ["N", 0.8377, 0.9219, 0.674], ["O", 0.7688, 0.9413, 0.7445], ["O", 0.0145, 0.6203, 0.6109], ["Ti", 0.488, 0.8301, 0.6337], ["N", 0.3021, 0.0501, 0.9136], ["N", 0.0942, 0.4716, 0.6483], ["O", 0.9164, 0.3184, 0.7536], ["Ti", 0.8179, 0.0893, 0.6786], ["Ti", 0.125, 0.2121, 0.9464], ["O", 0.1407, 0.3582, 0.9637], ["O", 0.1542, 0.875, 0.9652], ["Si", 0.6967, 0.1769, 0.9454], ["N", 0.6383, 0.3127, 0.7239], ["O", 0.3432, 0.679, 0.6158], ["O", 0.2202, 0.2271, 0.9113], ["Ti", 0.9753, 0.7762, 0.7915], ["O", 0.4514, 0.1242, 0.8054], ["Si", 0.9175, 0.9967, 0.7587], ["O", 0.2067, 0.6333, 0.8733], ["Ti", 0.278, 0.0597, 0.788], ["Ti", 0.1425, 0.1546, 0.6409], ["Si", 0.2157, 0.1383, 0.7429], ["O", 0.0237, 0.8279, 0.7137], ["O", 0.765, 0.5161, 0.9291], ["O", 0.4455, 0.6894, 0.9624], ["O", 0.624, 0.2718, 0.618], ["O", 0.2306, 0.7655, 0.9193], ["O", 0.9417, 0.0913, 0.7859], ["Ti", 0.8678, 0.4698, 0.8171], ["Ti", 0.4621, 0.3484, 0.645], ["O", 0.189, 0.8867, 0.6163], ["Ti", 0.4927, 0.6632, 0.699], ["O", 0.5358, 0.541, 0.7156], ["O", 0.5241, 0.1664, 0.8774], ["O", 0.742, 0.5402, 0.6095], ["O", 0.5657, 0.593, 0.9263], ["Si", 0.5852, 0.6332, 0.6364], ["N", 0.9137, 0.7527, 0.6408], ["N", 0.1185, 0.9367, 0.8109], ["O", 0.1406, 0.1824, 0.8255], ["O", 0.0022, 0.5043, 0.7929], ["O", 0.9984, 0.0499, 0.9641], ["O", 0.5846, 0.067, 0.923], ["O", 0.5019, 0.3351, 0.9229], ["O", 0.2557, 0.2015, 0.7748], ["O", 0.0304, 0.5168, 0.7009], ["Si", 0.8602, 0.8764, 0.6399], ["O", 0.8484, 0.6186, 0.8112], ["O", 0.4122, 0.8686, 0.6609], ["O", 0.708, 0.2992, 0.7854], ["N", 0.6926, 0.8, 0.6222], ["O", 0.6956, 0.1505, 0.6603], ["O", 0.3171, 0.3664, 0.6611], ["O", 0.1667, 0.5224, 0.7484], ["Si", 0.0442, 0.5148, 0.8774], ["O", 0.138, 0.0569, 0.6729], ["Ti", 0.3839, 0.8464, 0.6993], ["Si", 0.6608, 0.9857, 0.7321], ["Si", 0.3469, 0.2093, 0.9284], ["Ti", 0.1035, 0.0446, 0.8917], ["O", 0.6111, 0.4925, 0.971], ["Si", 0.0336, 0.212, 0.808], ["Ti", 0.5071, 0.3651, 0.7097], ["O", 0.8603, 0.4933, 0.6589], ["O", 0.9822, 0.5552, 0.9038], ["O", 0.8946, 0.8504, 0.7719], ["O", 0.7673, 0.8227, 0.9704], ["O", 0.8518, 0.2406, 0.6168], ["N", 0.418, 0.9168, 0.88], ["O", 0.1166, 0.3557, 0.791], ["Si", 0.133, 0.8297, 0.737], ["Si", 0.3211, 0.7515, 0.8943], ["N", 0.7564, 0.0876, 0.9647], ["Si", 0.6143, 0.1819, 0.8083], ["Si", 0.3602, 0.0416, 0.8803], ["N", 0.5801, 0.0039, 0.6143], ["N", 0.7485, 0.1348, 0.7119], ["O", 0.6495, 0.0618, 0.8202]]}, "structure_after_r2scan": {"lattice_angstrom": [[9.567, 5.524, 0.0], [-9.567, 5.524, 0.0], [0.0, 0.0, 48.438]], "sites_fractional": [["Ga", 0.0067, 0.5185, 0.5786], ["Ga", 0.1728, 0.8407, 0.5793], ["Ga", 0.0005, 0.9999, 0.5814], ["Ga", 0.1682, 0.3333, 0.5795], ["Ga", 0.3352, 0.6664, 0.577], ["Ga", 0.3346, 0.1696, 0.582], ["Ga", 0.4953, 0.5002, 0.5797], ["Ga", 0.6746, 0.832, 0.5812], ["Ga", 0.5106, 0.0022, 0.5781], ["Ga", 0.669, 0.3431, 0.5812], ["Ga", 0.8288, 0.6538, 0.5788], ["Ga", 0.8389, 0.1769, 0.5764], ["N", 0.1759, 0.6771, 0.5648], ["N", 0.3423, 0.0077, 0.5671], ["N", 0.167, 0.1641, 0.5667], ["N", 0.33, 0.4983, 0.5649], ["N", 0.5069, 0.8311, 0.5658], ["N", 0.4993, 0.3346, 0.5673], ["N", 0.6665, 0.6653, 0.5659], ["N", 0.8355, 0.0044, 0.5673], ["N", 0.6717, 0.175, 0.5652], ["N", 0.8352, 0.495, 0.5638], ["N", 0.9965, 0.8305, 0.5674], ["N", 0.0065, 0.3452, 0.5664], ["Ga", 0.1678, 0.6681, 0.5251], ["Ga", 0.3348, 0.0019, 0.5263], ["Ga", 0.167, 0.166, 0.5263], ["Ga", 0.333, 0.4994, 0.5253], ["Ga", 0.5015, 0.8329, 0.5257], ["Ga", 0.5, 0.3332, 0.5266], ["Ga", 0.6663, 0.6664, 0.5259], ["Ga", 0.8333, 0.9995, 0.5262], ["Ga", 0.6672, 0.1687, 0.5255], ["Ga", 0.8329, 0.4985, 0.5248], ["Ga", 0.9988, 0.8326, 0.5265], ["Ga", 0.0019, 0.3362, 0.5258], ["N", 0.0, 0.5, 0.5124], ["N", 0.1667, 0.8333, 0.5124], ["N", 0.0, 0.0, 0.5124], ["N", 0.1667, 0.3333, 0.5124], ["N", 0.3333, 0.6667, 0.5124], ["N", 0.3333, 0.1667, 0.5124], ["N", 0.5, 0.5, 0.5124], ["N", 0.6667, 0.8333, 0.5124], ["N", 0.5, 0.0, 0.5124], ["N", 0.6667, 0.3333, 0.5124], ["N", 0.8333, 0.6667, 0.5124], ["N", 0.8333, 0.1667, 0.5124], ["Ga", 0.0, 0.5, 0.472], ["Ga", 0.1667, 0.8333, 0.472], ["Ga", 0.0, 0.0, 0.472], ["Ga", 0.1667, 0.3333, 0.472], ["Ga", 0.3333, 0.6667, 0.472], ["Ga", 0.3333, 0.1667, 0.472], ["Ga", 0.5, 0.5, 0.472], ["Ga", 0.6667, 0.8333, 0.472], ["Ga", 0.5, 0.0, 0.472], ["Ga", 0.6667, 0.3333, 0.472], ["Ga", 0.8333, 0.6667, 0.472], ["Ga", 0.8333, 0.1667, 0.472], ["N", 0.1667, 0.6667, 0.4588], ["N", 0.3333, 1.0, 0.4588], ["N", 0.1667, 0.1667, 0.4588], ["N", 0.3333, 0.5, 0.4588], ["N", 0.5, 0.8333, 0.4588], ["N", 0.5, 0.3333, 0.4588], ["N", 0.6667, 0.6667, 0.4588], ["N", 0.8333, 1.0, 0.4588], ["N", 0.6667, 0.1667, 0.4588], ["N", 0.8333, 0.5, 0.4588], ["N", 0.0, 0.8333, 0.4588], ["N", 1.0, 0.3333, 0.4588], ["Ga", 0.1667, 0.6667, 0.4184], ["Ga", 0.3333, 1.0, 0.4184], ["Ga", 0.1667, 0.1667, 0.4184], ["Ga", 0.3333, 0.5, 0.4184], ["Ga", 0.5, 0.8333, 0.4184], ["Ga", 0.5, 0.3333, 0.4184], ["Ga", 0.6667, 0.6667, 0.4184], ["Ga", 0.8333, 1.0, 0.4184], ["Ga", 0.6667, 0.1667, 0.4184], ["Ga", 0.8333, 0.5, 0.4184], ["Ga", 0.0, 0.8333, 0.4184], ["Ga", 1.0, 0.3333, 0.4184], ["N", 0.0, 0.5, 0.4052], ["N", 0.1667, 0.8333, 0.4052], ["N", 0.0, 0.0, 0.4052], ["N", 0.1667, 0.3333, 0.4052], ["N", 0.3333, 0.6667, 0.4052], ["N", 0.3333, 0.1667, 0.4052], ["N", 0.5, 0.5, 0.4052], ["N", 0.6667, 0.8333, 0.4052], ["N", 0.5, 0.0, 0.4052], ["N", 0.6667, 0.3333, 0.4052], ["N", 0.8333, 0.6667, 0.4052], ["N", 0.8333, 0.1667, 0.4052], ["Ga", 0.0, 0.5, 0.3648], ["Ga", 0.1667, 0.8333, 0.3648], ["Ga", 0.0, 0.0, 0.3648], ["Ga", 0.1667, 0.3333, 0.3648], ["Ga", 0.3333, 0.6667, 0.3648], ["Ga", 0.3333, 0.1667, 0.3648], ["Ga", 0.5, 0.5, 0.3648], ["Ga", 0.6667, 0.8333, 0.3648], ["Ga", 0.5, 0.0, 0.3648], ["Ga", 0.6667, 0.3333, 0.3648], ["Ga", 0.8333, 0.6667, 0.3648], ["Ga", 0.8333, 0.1667, 0.3648], ["N", 0.1667, 0.6667, 0.3516], ["N", 0.3333, 1.0, 0.3516], ["N", 0.1667, 0.1667, 0.3516], ["N", 0.3333, 0.5, 0.3516], ["N", 0.5, 0.8333, 0.3516], ["N", 0.5, 0.3333, 0.3516], ["N", 0.6667, 0.6667, 0.3516], ["N", 0.8333, 1.0, 0.3516], ["N", 0.6667, 0.1667, 0.3516], ["N", 0.8333, 0.5, 0.3516], ["N", 0.0, 0.8333, 0.3516], ["N", 1.0, 0.3333, 0.3516], ["H", 0.3333, 1.0, 0.3305], ["H", 0.1667, 0.1667, 0.3305], ["H", 0.3333, 0.5, 0.3305], ["H", 0.5, 0.8333, 0.3305], ["H", 0.6667, 0.6667, 0.3305], ["H", 0.6667, 0.1667, 0.3305], ["H", 0.8333, 0.5, 0.3305], ["H", 0.0, 0.8333, 0.3305], ["H", 1.0, 0.3333, 0.3305], ["Ga", 0.9945, 0.5002, 0.9961], ["Ga", 0.1651, 0.8306, 0.0011], ["Ga", 0.9954, 0.9991, 0.0013], ["Ga", 0.1612, 0.335, 0.0011], ["Ga", 0.3494, 0.6669, 0.9956], ["Ga", 0.3238, 0.1681, 0.9969], ["Ga", 0.504, 0.4931, 0.0003], ["Ga", 0.6726, 0.8321, 0.0012], ["Ga", 0.504, 0.0059, 0.0057], ["Ga", 0.6576, 0.3307, 0.998], ["Ga", 0.8202, 0.6671, 0.0016], ["Ga", 0.8251, 0.1577, 0.0005], ["N", 0.1725, 0.6628, 0.0097], ["N", 0.3324, 0.0024, 0.0124], ["N", 0.1622, 0.1671, 0.0139], ["N", 0.3364, 0.4988, 0.0117], ["N", 0.5034, 0.8359, 0.0123], ["N", 0.4914, 0.3222, 0.0137], ["N", 0.6576, 0.6616, 0.0157], ["N", 0.8331, 1.0, 0.0158], ["N", 0.6677, 0.1709, 0.0153], ["N", 0.8284, 0.5007, 0.0113], ["N", 0.995, 0.8297, 0.013], ["N", 0.9914, 0.3339, 0.0121], ["Ga", 0.1677, 0.6646, 0.0519], ["Ga", 0.3327, 0.002, 0.0536], ["Ga", 0.1668, 0.167, 0.0536], ["Ga", 0.3345, 0.5001, 0.0528], ["Ga", 0.5003, 0.8322, 0.0536], ["Ga", 0.4988, 0.3311, 0.0533], ["Ga", 0.6655, 0.6658, 0.0549], ["Ga", 0.8337, 0.0006, 0.0546], ["Ga", 0.6684, 0.1688, 0.0546], ["Ga", 0.8325, 0.4992, 0.0525], ["Ga", 0.9986, 0.833, 0.0537], ["Ga", 0.9981, 0.3334, 0.0528], ["N", 0.0, 0.5, 0.0668], ["N", 0.1667, 0.8333, 0.0668], ["N", 0.0, 0.0, 0.0668], ["N", 0.1667, 0.3333, 0.0668], ["N", 0.3333, 0.6667, 0.0668], ["N", 0.3333, 0.1667, 0.0668], ["N", 0.5, 0.5, 0.0668], ["N", 0.6667, 0.8333, 0.0668], ["N", 0.5, 0.0, 0.0668], ["N", 0.6667, 0.3333, 0.0668], ["N", 0.8333, 0.6667, 0.0668], ["N", 0.8333, 0.1667, 0.0668], ["Ga", 0.0, 0.5, 0.1072], ["Ga", 0.1667, 0.8333, 0.1072], ["Ga", 0.0, 0.0, 0.1072], ["Ga", 0.1667, 0.3333, 0.1072], ["Ga", 0.3333, 0.6667, 0.1072], ["Ga", 0.3333, 0.1667, 0.1072], ["Ga", 0.5, 0.5, 0.1072], ["Ga", 0.6667, 0.8333, 0.1072], ["Ga", 0.5, 0.0, 0.1072], ["Ga", 0.6667, 0.3333, 0.1072], ["Ga", 0.8333, 0.6667, 0.1072], ["Ga", 0.8333, 0.1667, 0.1072], ["N", 0.1667, 0.6667, 0.1205], ["N", 0.3333, 1.0, 0.1205], ["N", 0.1667, 0.1667, 0.1205], ["N", 0.3333, 0.5, 0.1205], ["N", 0.5, 0.8333, 0.1205], ["N", 0.5, 0.3333, 0.1205], ["N", 0.6667, 0.6667, 0.1205], ["N", 0.8333, 1.0, 0.1205], ["N", 0.6667, 0.1667, 0.1205], ["N", 0.8333, 0.5, 0.1205], ["N", 0.0, 0.8333, 0.1205], ["N", 1.0, 0.3333, 0.1205], ["Ga", 0.1667, 0.6667, 0.1609], ["Ga", 0.3333, 1.0, 0.1609], ["Ga", 0.1667, 0.1667, 0.1609], ["Ga", 0.3333, 0.5, 0.1609], ["Ga", 0.5, 0.8333, 0.1609], ["Ga", 0.5, 0.3333, 0.1609], ["Ga", 0.6667, 0.6667, 0.1609], ["Ga", 0.8333, 1.0, 0.1609], ["Ga", 0.6667, 0.1667, 0.1609], ["Ga", 0.8333, 0.5, 0.1609], ["Ga", 0.0, 0.8333, 0.1609], ["Ga", 1.0, 0.3333, 0.1609], ["N", 0.0, 0.5, 0.1741], ["N", 0.1667, 0.8333, 0.1741], ["N", 0.0, 0.0, 0.1741], ["N", 0.1667, 0.3333, 0.1741], ["N", 0.3333, 0.6667, 0.1741], ["N", 0.3333, 0.1667, 0.1741], ["N", 0.5, 0.5, 0.1741], ["N", 0.6667, 0.8333, 0.1741], ["N", 0.5, 0.0, 0.1741], ["N", 0.6667, 0.3333, 0.1741], ["N", 0.8333, 0.6667, 0.1741], ["N", 0.8333, 0.1667, 0.1741], ["Ga", 0.0, 0.5, 0.2145], ["Ga", 0.1667, 0.8333, 0.2145], ["Ga", 0.0, 0.0, 0.2145], ["Ga", 0.1667, 0.3333, 0.2145], ["Ga", 0.3333, 0.6667, 0.2145], ["Ga", 0.3333, 0.1667, 0.2145], ["Ga", 0.5, 0.5, 0.2145], ["Ga", 0.6667, 0.8333, 0.2145], ["Ga", 0.5, 0.0, 0.2145], ["Ga", 0.6667, 0.3333, 0.2145], ["Ga", 0.8333, 0.6667, 0.2145], ["Ga", 0.8333, 0.1667, 0.2145], ["N", 0.1667, 0.6667, 0.2277], ["N", 0.3333, 1.0, 0.2277], ["N", 0.1667, 0.1667, 0.2277], ["N", 0.3333, 0.5, 0.2277], ["N", 0.5, 0.8333, 0.2277], ["N", 0.5, 0.3333, 0.2277], ["N", 0.6667, 0.6667, 0.2277], ["N", 0.8333, 1.0, 0.2277], ["N", 0.6667, 0.1667, 0.2277], ["N", 0.8333, 0.5, 0.2277], ["N", 0.0, 0.8333, 0.2277], ["N", 1.0, 0.3333, 0.2277], ["H", 0.3333, 1.0, 0.2487], ["H", 0.1667, 0.1667, 0.2487], ["H", 0.3333, 0.5, 0.2487], ["H", 0.5, 0.8333, 0.2487], ["H", 0.6667, 0.6667, 0.2487], ["H", 0.6667, 0.1667, 0.2487], ["H", 0.8333, 0.5, 0.2487], ["H", 0.0, 0.8333, 0.2487], ["H", 1.0, 0.3333, 0.2487], ["N", 0.228, 0.9734, 0.75], ["O", 0.9921, 0.9752, 0.8601], ["O", 0.0191, 0.3467, 0.8837], ["Ti", 0.5946, 0.1739, 0.6927], ["Ti", 0.1671, 0.864, 0.9295], ["Si", 0.5835, 0.0535, 0.8892], ["Si", 0.8904, 0.2189, 0.9003], ["O", 0.9413, 0.1199, 0.9169], ["N", 0.5342, 0.8274, 0.7133], ["O", 0.489, 0.668, 0.6574], ["Ti", 0.9988, 0.9529, 0.6971], ["Si", 0.1156, 0.0135, 0.8369], ["N", 0.2203, 0.746, 0.7219], ["Si", 0.05, 0.4073, 0.7694], ["N", 0.4528, 0.4964, 0.6178], ["O", 0.3249, 0.233, 0.7224], ["O", 0.7204, 0.2723, 0.8347], ["Si", 0.678, 0.1626, 0.6271], ["Si", 0.1717, 0.5754, 0.7171], ["N", 0.3011, 0.592, 0.6954], ["N", 0.9795, 0.1911, 0.6621], ["O", 0.0397, 0.707, 0.7616], ["N", 0.9893, 0.008, 0.6209], ["N", 0.8304, 0.2918, 0.9244], ["N", 0.0393, 0.0576, 0.7331], ["Ti", 0.7263, 0.2284, 0.7466], ["O", 0.9633, 0.4959, 0.8485], ["O", 0.9704, 0.5193, 0.9591], ["O", 0.6304, 0.2437, 0.9638], ["N", 0.1466, 0.3178, 0.6184], ["O", 0.3168, 0.1934, 0.6212], ["O", 0.4127, 0.6748, 0.9063], ["Si", 0.0183, 0.5396, 0.6682], ["N", 0.6371, 0.54, 0.6568], ["Si", 0.0057, 0.3032, 0.6361], ["Si", 0.7873, 0.5682, 0.6421], ["N", 0.2358, 0.0317, 0.8612], ["O", 0.6538, 0.8542, 0.9256], ["O", 0.9258, 0.207, 0.8295], ["Ti", 0.2836, 0.4958, 0.6432], ["N", 0.7528, 0.1152, 0.8767], ["N", 0.5097, 0.2719, 0.6762], ["Si", 0.7722, 0.1526, 0.842], ["Si", 0.6119, 0.4766, 0.937], ["O", 0.1102, 0.7072, 0.6616], ["Si", 0.0656, 0.7471, 0.6321], ["N", 0.286, 0.1919, 0.9596], ["O", 0.4411, 0.0204, 0.7047], ["O", 0.023, 0.879, 0.9129], ["Si", 0.5184, 0.6995, 0.9317], ["Ti", 0.8074, 0.9629, 0.9463], ["Si", 0.8891, 0.4671, 0.9299], ["O", 0.6095, 0.0395, 0.7568], ["N", 0.8338, 0.9139, 0.6737], ["O", 0.7652, 0.928, 0.7429], ["O", 0.0119, 0.6133, 0.6111], ["Ti", 0.4893, 0.8267, 0.6333], ["N", 0.3041, 0.0403, 0.9123], ["N", 0.0915, 0.4667, 0.6483], ["O", 0.9136, 0.2997, 0.7524], ["Ti", 0.8138, 0.0799, 0.6782], ["Ti", 0.1241, 0.2033, 0.9455], ["O", 0.1427, 0.3491, 0.9633], ["O", 0.1606, 0.8678, 0.965], ["Si", 0.6972, 0.1715, 0.945], ["N", 0.6321, 0.2964, 0.7241], ["O", 0.343, 0.6746, 0.6161], ["O", 0.2179, 0.2129, 0.9104], ["Ti", 0.9688, 0.756, 0.7899], ["O", 0.451, 0.1046, 0.8048], ["Si", 0.9112, 0.9782, 0.7581], ["O", 0.2084, 0.6228, 0.8728], ["Ti", 0.2764, 0.0372, 0.7868], ["Ti", 0.139, 0.1479, 0.6408], ["Si", 0.2107, 0.1191, 0.7426], ["O", 0.0198, 0.8142, 0.7123], ["O", 0.7657, 0.5072, 0.9287], ["O", 0.447, 0.6829, 0.9621], ["O", 0.6249, 0.2685, 0.6182], ["O", 0.2366, 0.7568, 0.9188], ["O", 0.9336, 0.07, 0.7858], ["Ti", 0.8665, 0.4518, 0.8159], ["Ti", 0.4568, 0.3441, 0.6456], ["O", 0.1876, 0.8801, 0.6167], ["Ti", 0.4847, 0.6471, 0.6984], ["O", 0.5297, 0.5292, 0.7155], ["O", 0.5262, 0.1562, 0.8766], ["O", 0.7393, 0.536, 0.6092], ["O", 0.5715, 0.5891, 0.9262], ["Si", 0.5838, 0.6276, 0.6361], ["N", 0.9115, 0.7467, 0.6406], ["N", 0.1152, 0.9152, 0.8096], ["O", 0.1366, 0.1612, 0.8245], ["O", 0.0015, 0.4852, 0.7918], ["O", 0.9981, 0.0444, 0.9641], ["O", 0.5863, 0.0614, 0.9227], ["O", 0.5002, 0.3285, 0.9224], ["O", 0.2536, 0.1789, 0.7748], ["O", 0.0211, 0.5016, 0.7006], ["Si", 0.8583, 0.8704, 0.6398], ["O", 0.8444, 0.5983, 0.8098], ["O", 0.4108, 0.8615, 0.6605], ["O", 0.7099, 0.2828, 0.7854], ["N", 0.6892, 0.7965, 0.6223], ["O", 0.6932, 0.1428, 0.6601], ["O", 0.316, 0.3624, 0.6621], ["O", 0.1648, 0.505, 0.747], ["Si", 0.0453, 0.5047, 0.8765], ["O", 0.1357, 0.0514, 0.6731], ["Ti", 0.3783, 0.8378, 0.6985], ["Si", 0.6525, 0.9683, 0.7317], ["Si", 0.3467, 0.1986, 0.9275], ["Ti", 0.1082, 0.0283, 0.8907], ["O", 0.6112, 0.4858, 0.9707], ["Si", 0.0309, 0.1931, 0.807], ["Ti", 0.5031, 0.3522, 0.7106], ["O", 0.8556, 0.4855, 0.6586], ["O", 0.9844, 0.5475, 0.903], ["O", 0.8862, 0.8303, 0.7707], ["O", 0.7694, 0.8191, 0.9706], ["O", 0.8514, 0.2356, 0.6169], ["N", 0.4226, 0.9062, 0.8797], ["O", 0.1141, 0.3344, 0.7892], ["Si", 0.126, 0.8104, 0.7357], ["Si", 0.3244, 0.7404, 0.8935], ["N", 0.7544, 0.0808, 0.9648], ["Si", 0.6144, 0.1638, 0.8079], ["Si", 0.3633, 0.0294, 0.8791], ["N", 0.5802, 0.0007, 0.6141], ["N", 0.7388, 0.1193, 0.7116], ["O", 0.6516, 0.0454, 0.8202]]}, "definitions": "The barrier for holes is the channel's valence edge less the insulator's, and that for electrons is the insulator's conduction edge less the channel's. By our own rule, the glass's valence edge passes over one filled level for every 20 anions, which in oxides usually puts it 0.2 to 0.7 eV under the highest, and with nitrogen can put it further. Its conduction edge passes over up to as many empty levels that are spread over fewer than ten atoms.", "run_times": ["r²SCAN and HSE06 on the channel's crystal (4 atoms): 11 s on 16 vCPUs (Intel Xeon).", "melt, quench and vibrations of the glass with PET-MAD, 6 runs (115 atoms): 2,251 to 2,947 s each on 4 vCPUs (AMD EPYC).", "r²SCAN relaxation of the glass in the DFT code, 6 runs (115 atoms): 205 to 795 s each on 16 vCPUs (AMD EPYC, Intel Xeon).", "levels of the glass in the DFT code, once with HSE06 and twice with dielectric-dependent PBE0, 6 runs (115 atoms): 289 to 1,061 s each on 16 vCPUs (AMD EPYC, Intel Xeon).", "melt and quench of the insulator on the channel with PET-MAD, 10 runs (299 atoms): 1,010 to 1,672 s each on 16 vCPUs (AMD EPYC, Intel Xeon).", "r²SCAN relaxation of the stack in the DFT code, 10 runs (389 atoms): 369 to 965 s each on 16 vCPUs (AMD EPYC, Intel Xeon)."]}